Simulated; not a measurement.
{"material": "amorphous Ti₀.₈Y₀.₂O₁.₉ on monolayer MoS₂", "family": "amorphous insulators on monolayer channels", "design": {"channel": "MoS2", "host": "Ti", "guest": "Y", "share": 0.2, "nitrogen": 0}, "what": "one periodic stack of amorphous Ti₀.₈Y₀.₂O₁.₉ and monolayer MoS₂, with two interfaces", "formula": "Mo12Ti32Y8H8O80S24", "method": "A stack is periodic, with one perfect trigonal prismatic sheet of 12 formula units between the two faces of a film of the insulator. The film was melted and quenched alone by the learned potential PET-MAD, with every mass set to 25 u, and four hydrogens on each face, which extra anions balance (two H₂O in an oxide). Restraints kept it within 21 Å, the anions apart, and each hydrogen on an anion near its face. That potential, with D3's dispersion, laid the sheet on the film and set the stack's height. Then r²SCAN+rVV10 relaxed its atoms for up to about eight steps at Γ, and r²SCAN at one other k-point lined up the sheet and the film's middle by the potentials at their atoms. The insulator's edges are medians over 6 cells of the glass alone, which PET-MAD quenched and r²SCAN relaxed. They are from PBE0 with 1/ε∞ of exact exchange, in one snapshot of PET-MAD's zero-point and 300 K vibrations. The sheet is cut from the 2H crystal, as r²SCAN+rVV10 relaxes that. Its edges are the free sheet's in HSE06, each moved as spin–orbit coupling moves r²SCAN's. The code is our DFT code, but for the crystal, the spin–orbit shifts and the glass's ε∞, which are VASP's.", "check_against_measurements": {"summary": "This method failed its check, against 20 barriers for holes by photoemission on MoS₂ and WS₂ of one or more layers. A change of insulator was 1.31 eV off (root mean square), where 0.5 was allowed and predicting no change gives 1.28. The values were 1.0 eV off, and the worst, one each of TiO₂ and ZnO, 2.5 eV. Three changes of channel on silica were 0.95 eV off, against 0.57. Six conduction edges by internal photoemission were from 0.4 eV too low to 1.4 eV too high. These figures are from before hydrogen was tethered to the anions in the melt. The channel's gap, which the barrier for electrons subtracts, is unchecked, as are the density, the permittivity and the bonds.", "properties": {}}, "caveats": ["The barriers rest on the dipoles of the film's faces, which the potential and the assumed amount of hydrogen set, and the standard errors leave that out. The potential feels no long-range field, and nothing keeps a film unpolarised. So a stack's barriers are for the film's middle, between faces whose own can differ by 2 eV. An insulator that is grown on a sheet may meet it quite differently, and its screening of the sheet's gap isn't included.", "A stack has a gap if r²SCAN gives it over 0.3 eV at its one k-point. The others are averaged in, and the mean is unsound if they are the majority.", "By our own rule, a cell is partly crystallised if its cations' strongest Bragg peak is over half a perfect crystal's. Glassy ones have 0.15 to 0.4 of it, and some lie between.", "The hybrid's gaps of these glasses can miss those of real films by about 2 eV either way. Silica's is 9.9 eV against a measured 8.9 (Afanas'ev and Stesmans, 2000).", "The quick quench leaves defects in some films, such as molecules of water, or silicon with under four anions."], "against_photoemission": "This very pair wasn't compared. In the check's TiO₂ on monolayer MoS₂, the barrier for holes is within 0.1 eV of one group's measured value. In the check's TiO₂ on multilayer MoS₂, the barrier for holes is 2.49 eV above one group's measured value. Those two groups' measurements conflict by about 2.5 eV, once the calculated change with thickness is allowed for. This design may miss by another amount.", "this_stack": {"electron_barrier_ev": 1.068, "hole_barrier_ev": 1.768, "r2scan_gap_at_one_k_point_ev": 1.997}, "mean_of_all_stacks": {"electron_barrier_ev": 1.047, "hole_barrier_ev": 1.788, "percent_with_a_gap": 100.0}, "partly_crystallised": false, "strongest_bragg_peak_of_the_cations": 0.263, "closest_pair_across_without_hydrogen": {"atoms": "S–O", "angstrom": 2.84}, "hydrogens_on_no_anion": 0, "oxygens_with_two_or_more_hydrogens": 1, "quench_ps": 13.8, "structure_from_learned_potential": {"lattice_angstrom": [[11.0, 0.0, 0.0], [-5.5, 9.526, 0.0], [0.0, 0.0, 22.973]], "sites_fractional": [["Mo", 0.1547, 0.6569, 0.0733], ["S", 0.8226, 0.3234, 0.0072], ["S", 0.8215, 0.3245, 0.1423], ["Mo", 0.3223, 0.9931, 0.0734], ["S", 0.9887, 0.6569, 0.0054], ["S", 0.9871, 0.6584, 0.1402], ["Mo", 0.156, 0.1578, 0.0743], ["S", 0.8233, 0.8257, 0.0063], ["S", 0.8257, 0.8255, 0.1407], ["Mo", 0.3215, 0.4901, 0.0744], ["S", 0.9892, 0.1588, 0.0069], ["S", 0.9896, 0.1573, 0.1427], ["Mo", 0.4906, 0.8261, 0.0737], ["S", 0.1531, 0.4875, 0.0075], ["S", 0.1557, 0.4924, 0.1421], ["Mo", 0.4886, 0.3241, 0.0742], ["S", 0.1567, 0.9933, 0.0056], ["S", 0.1561, 0.9912, 0.1414], ["Mo", 0.6568, 0.6583, 0.0738], ["S", 0.3221, 0.3244, 0.0065], ["S", 0.3225, 0.3243, 0.1421], ["Mo", 0.8228, 0.9923, 0.0743], ["S", 0.4888, 0.6577, 0.0064], ["S", 0.4902, 0.6592, 0.1409], ["Mo", 0.6551, 0.1578, 0.0747], ["S", 0.323, 0.8252, 0.006], ["S", 0.3231, 0.8266, 0.14], ["Mo", 0.8213, 0.4901, 0.0737], ["S", 0.49, 0.1592, 0.0064], ["S", 0.4879, 0.1579, 0.1419], ["Mo", 0.9911, 0.826, 0.0728], ["S", 0.6551, 0.4906, 0.0062], ["S", 0.6553, 0.4917, 0.1418], ["Mo", 0.9884, 0.3235, 0.0753], ["S", 0.6564, 0.9935, 0.0068], ["S", 0.6555, 0.9913, 0.1423], ["Ti", 0.4951, 0.1165, 0.6527], ["O", 0.7598, 0.0102, 0.6539], ["Ti", 0.1179, 0.6504, 0.6062], ["Y", 0.4355, 0.327, 0.7591], ["O", 0.1399, 0.0616, 0.6621], ["O", 0.2409, 0.5882, 0.8929], ["O", 0.3387, 0.1296, 0.384], ["O", 0.8619, 0.8383, 0.3821], ["O", 0.3364, 0.0778, 0.278], ["Y", 0.7931, 0.9495, 0.5588], ["Ti", 0.6212, 0.9884, 0.3675], ["O", 0.8165, 0.311, 0.7429], ["O", 0.1134, 0.8038, 0.5776], ["O", 0.894, 0.0305, 0.8046], ["O", 0.5699, 0.5473, 0.2962], ["Ti", 0.4849, 0.6514, 0.7567], ["O", 0.0288, 0.3743, 0.2888], ["Ti", 0.1778, 0.2466, 0.6509], ["O", 0.3558, 0.3489, 0.6715], ["O", 0.2159, 0.2492, 0.2925], ["O", 0.3594, 0.2875, 0.4736], ["Ti", 0.7016, 0.5096, 0.3149], ["Ti", 0.1405, 0.1575, 0.4806], ["Y", 0.4155, 0.9232, 0.7648], ["Ti", 0.0052, 0.3463, 0.544], ["O", 0.3563, 0.4795, 0.7892], ["O", 0.7743, 0.4138, 0.2717], ["Ti", 0.417, 0.2979, 0.5513], ["O", 0.3732, 0.1199, 0.5989], ["O", 0.6858, 0.8844, 0.8936], ["O", 0.773, 0.7712, 0.4961], ["O", 0.3021, 0.712, 0.5844], ["Ti", 0.9367, 0.7807, 0.5229], ["O", 0.5837, 0.5526, 0.7227], ["O", 0.0582, 0.235, 0.7135], ["Ti", 0.9502, 0.731, 0.3714], ["O", 0.3116, 0.4161, 0.3809], ["O", 0.9522, 0.0591, 0.4867], ["O", 0.8132, 0.3026, 0.868], ["O", 0.849, 0.1755, 0.5578], ["O", 0.1462, 0.7107, 0.2526], ["O", 0.9575, 0.9038, 0.5823], ["O", 0.0227, 0.4911, 0.4103], ["Ti", 0.9525, 0.5362, 0.471], ["O", 0.1499, 0.9954, 0.5029], ["O", 0.0945, 0.3291, 0.8354], ["O", 0.1018, 0.0965, 0.3986], ["O", 0.5971, 0.8642, 0.7413], ["O", 0.4635, 0.1479, 0.7256], ["Ti", 0.1594, 0.9998, 0.5931], ["O", 0.6543, 0.7481, 0.6164], ["O", 0.0889, 0.5455, 0.5212], ["Ti", 0.2871, 0.7704, 0.3204], ["O", 0.6361, 0.1222, 0.3088], ["O", 0.2516, 0.6053, 0.3475], ["O", 0.6637, 0.4223, 0.7928], ["Ti", 0.2077, 0.5208, 0.819], ["O", 0.0105, 0.7418, 0.4525], ["Ti", 0.5863, 0.8627, 0.657], ["O", 0.0192, 0.9764, 0.2822], ["O", 0.6595, 0.1416, 0.4141], ["O", 0.2827, 0.7475, 0.4591], ["O", 0.5644, 0.3285, 0.3508], ["Ti", 0.0501, 0.6969, 0.755], ["Ti", 0.5465, 0.5676, 0.6398], ["O", 0.4213, 0.7973, 0.2701], ["O", 0.2273, 0.177, 0.7937], ["Y", 0.8412, 0.322, 0.3554], ["O", 0.5816, 0.9225, 0.5635], ["O", 0.8346, 0.3607, 0.4984], ["Ti", 0.8356, 0.8698, 0.2992], ["O", 0.675, 0.4923, 0.6312], ["Y", 0.6473, 0.1431, 0.512], ["O", 0.6696, 0.7262, 0.8047], ["Ti", 0.904, 0.0494, 0.406], ["O", 0.0563, 0.5326, 0.7869], ["O", 0.7028, 0.9413, 0.4391], ["O", 0.4247, 0.9861, 0.5039], ["O", 0.8568, 0.5938, 0.5373], ["O", 0.5588, 0.7614, 0.3617], ["O", 0.1945, 0.8491, 0.7802], ["O", 0.4574, 0.4692, 0.5711], ["O", 0.4439, 0.6509, 0.6779], ["O", 0.34, 0.5249, 0.2566], ["O", 0.8563, 0.6969, 0.2966], ["O", 0.475, 0.6905, 0.4825], ["Ti", 0.19, 0.0903, 0.3204], ["O", 0.4612, 0.939, 0.6677], ["Ti", 0.753, 0.4272, 0.585], ["Ti", 0.514, 0.6905, 0.2856], ["O", 0.9315, 0.452, 0.6113], ["O", 0.1373, 0.8198, 0.3509], ["Y", 0.2374, 0.5365, 0.443], ["O", 0.7909, 0.0016, 0.3322], ["O", 0.6808, 0.8, 0.2504], ["O", 0.6708, 0.2285, 0.6224], ["O", 0.1223, 0.6753, 0.6817], ["O", 0.3554, 0.7033, 0.7886], ["O", 0.8977, 0.6161, 0.8169], ["O", 0.8925, 0.7082, 0.7214], ["O", 0.1271, 0.3308, 0.4928], ["Ti", 0.409, 0.8125, 0.5236], ["Ti", 0.7125, 0.9207, 0.8153], ["Ti", 0.6266, 0.7333, 0.4399], ["O", 0.6083, 0.025, 0.823], ["O", 0.4194, 0.9363, 0.3651], ["Y", 0.8768, 0.2483, 0.6658], ["Ti", 0.4725, 0.1284, 0.3306], ["O", 0.0901, 0.34, 0.6123], ["O", 0.9451, 0.2202, 0.3945], ["Ti", 0.4446, 0.3707, 0.4021], ["Ti", 0.2194, 0.4183, 0.3076], ["Ti", 0.7554, 0.6249, 0.7734], ["O", 0.582, 0.5429, 0.4201], ["Y", 0.2556, 0.9248, 0.4405], ["O", 0.2023, 0.1944, 0.5676], ["O", 0.5888, 0.3155, 0.5339], ["Ti", 0.0736, 0.1854, 0.7898], ["O", 0.8268, 0.5363, 0.3812], ["Ti", 0.8323, 0.4118, 0.8041], ["H", 0.0686, 0.729, 0.2547], ["H", 0.0238, 0.419, 0.2534], ["H", 0.1896, 0.7388, 0.2141], ["H", 0.7385, 0.36, 0.2364], ["H", 0.6986, 0.809, 0.9073], ["H", 0.8914, 0.2859, 0.8726], ["H", 0.3023, 0.6876, 0.8973], ["H", 0.6566, 0.1114, 0.8456]]}, "structure_after_r2scan": {"lattice_angstrom": [[11.0, 0.0, 0.0], [-5.5, 9.526, 0.0], [0.0, 0.0, 22.973]], "sites_fractional": [["Mo", 0.1457, 0.6502, 0.0716], ["S", 0.8131, 0.317, 0.0056], ["S", 0.8121, 0.3182, 0.141], ["Mo", 0.3134, 0.9861, 0.0718], ["S", 0.9795, 0.6498, 0.0032], ["S", 0.9789, 0.6522, 0.139], ["Mo", 0.1468, 0.1518, 0.0725], ["S", 0.8135, 0.8192, 0.0039], ["S", 0.8167, 0.8189, 0.1391], ["Mo", 0.3131, 0.4849, 0.0729], ["S", 0.9798, 0.1524, 0.0048], ["S", 0.9801, 0.1502, 0.1413], ["Mo", 0.4815, 0.8189, 0.0723], ["S", 0.144, 0.481, 0.0054], ["S", 0.1467, 0.4856, 0.1411], ["Mo", 0.4798, 0.3187, 0.0726], ["S", 0.1481, 0.987, 0.0035], ["S", 0.1466, 0.9842, 0.1399], ["Mo", 0.6474, 0.6521, 0.0722], ["S", 0.3132, 0.3189, 0.0045], ["S", 0.3133, 0.3182, 0.1409], ["Mo", 0.8133, 0.9854, 0.0725], ["S", 0.4797, 0.6512, 0.0044], ["S", 0.4815, 0.6524, 0.14], ["Mo", 0.6457, 0.151, 0.0734], ["S", 0.3139, 0.8182, 0.0041], ["S", 0.3135, 0.8189, 0.1387], ["Mo", 0.8127, 0.4847, 0.0722], ["S", 0.4811, 0.1528, 0.0044], ["S", 0.4787, 0.1516, 0.1408], ["Mo", 0.9814, 0.8189, 0.0708], ["S", 0.6464, 0.4847, 0.0042], ["S", 0.6467, 0.4856, 0.1406], ["Mo", 0.9796, 0.3173, 0.0738], ["S", 0.647, 0.9871, 0.005], ["S", 0.6468, 0.9844, 0.1412], ["Ti", 0.4978, 0.1209, 0.6534], ["O", 0.7613, 0.0108, 0.6545], ["Ti", 0.1188, 0.6499, 0.6071], ["Y", 0.4402, 0.3331, 0.7602], ["O", 0.1446, 0.0656, 0.6625], ["O", 0.2551, 0.5962, 0.8941], ["O", 0.3405, 0.127, 0.3847], ["O", 0.8599, 0.8345, 0.3825], ["O", 0.3392, 0.0751, 0.2792], ["Y", 0.7932, 0.9499, 0.5588], ["Ti", 0.6236, 0.9892, 0.3696], ["O", 0.8267, 0.3222, 0.7417], ["O", 0.1173, 0.8062, 0.5791], ["O", 0.8967, 0.0339, 0.8079], ["O", 0.5703, 0.5475, 0.3008], ["Ti", 0.4898, 0.6578, 0.757], ["O", 0.0303, 0.3729, 0.2912], ["Ti", 0.1809, 0.2488, 0.652], ["O", 0.3606, 0.3533, 0.6715], ["O", 0.2205, 0.2486, 0.294], ["O", 0.3615, 0.2863, 0.4735], ["Ti", 0.705, 0.5083, 0.3131], ["Ti", 0.1439, 0.1597, 0.4818], ["Y", 0.4197, 0.9303, 0.7655], ["Ti", 0.0063, 0.3455, 0.5444], ["O", 0.3617, 0.4868, 0.791], ["O", 0.7785, 0.4102, 0.2721], ["Ti", 0.4196, 0.3026, 0.5517], ["O", 0.3768, 0.1231, 0.5988], ["O", 0.667, 0.8762, 0.8916], ["O", 0.7756, 0.7722, 0.4967], ["O", 0.3041, 0.7131, 0.585], ["Ti", 0.9393, 0.7831, 0.5236], ["O", 0.5844, 0.5573, 0.7224], ["O", 0.0599, 0.2368, 0.7137], ["Ti", 0.95, 0.7288, 0.3712], ["O", 0.3124, 0.4165, 0.3819], ["O", 0.9554, 0.0589, 0.4876], ["O", 0.8181, 0.308, 0.8665], ["O", 0.8488, 0.1753, 0.5582], ["O", 0.1451, 0.705, 0.2532], ["O", 0.9601, 0.9072, 0.5826], ["O", 0.0258, 0.4963, 0.4106], ["Ti", 0.9571, 0.5385, 0.4728], ["O", 0.1515, 0.9947, 0.5044], ["O", 0.0961, 0.3353, 0.8342], ["O", 0.1039, 0.0951, 0.3997], ["O", 0.597, 0.8685, 0.7418], ["O", 0.4661, 0.1536, 0.7262], ["Ti", 0.1619, 0.0004, 0.5934], ["O", 0.6548, 0.75, 0.6158], ["O", 0.0929, 0.5444, 0.5217], ["Ti", 0.2894, 0.7706, 0.3205], ["O", 0.6399, 0.1218, 0.3111], ["O", 0.2562, 0.6065, 0.3481], ["O", 0.6709, 0.4299, 0.791], ["Ti", 0.2154, 0.5288, 0.8201], ["O", 0.0102, 0.7419, 0.4526], ["Ti", 0.5862, 0.8651, 0.6554], ["O", 0.0203, 0.9759, 0.2839], ["O", 0.6581, 0.1416, 0.4161], ["O", 0.282, 0.7476, 0.4603], ["O", 0.5658, 0.3292, 0.3515], ["Ti", 0.0541, 0.7023, 0.7553], ["Ti", 0.5448, 0.5696, 0.6399], ["O", 0.4209, 0.795, 0.2697], ["O", 0.2313, 0.1853, 0.7946], ["Y", 0.8423, 0.3225, 0.3579], ["O", 0.5814, 0.9247, 0.5657], ["O", 0.8372, 0.3617, 0.4978], ["Ti", 0.8363, 0.8692, 0.3001], ["O", 0.674, 0.4938, 0.632], ["Y", 0.6474, 0.1461, 0.514], ["O", 0.6753, 0.7325, 0.8027], ["Ti", 0.9075, 0.0493, 0.4069], ["O", 0.0603, 0.5415, 0.7898], ["O", 0.707, 0.9427, 0.4405], ["O", 0.4261, 0.9873, 0.5038], ["O", 0.862, 0.596, 0.539], ["O", 0.5604, 0.7625, 0.363], ["O", 0.1978, 0.8577, 0.7783], ["O", 0.4562, 0.4733, 0.5705], ["O", 0.4464, 0.6562, 0.6778], ["O", 0.3411, 0.5235, 0.2573], ["O", 0.8574, 0.6956, 0.2961], ["O", 0.4775, 0.6949, 0.4832], ["Ti", 0.1926, 0.0889, 0.3214], ["O", 0.4625, 0.9435, 0.6685], ["Ti", 0.7535, 0.4297, 0.5863], ["Ti", 0.5144, 0.6888, 0.2872], ["O", 0.9338, 0.4519, 0.6111], ["O", 0.1381, 0.821, 0.3513], ["Y", 0.2398, 0.5378, 0.4435], ["O", 0.793, 0.0005, 0.3337], ["O", 0.6804, 0.7973, 0.2516], ["O", 0.6737, 0.2318, 0.6224], ["O", 0.1255, 0.6736, 0.6824], ["O", 0.3567, 0.7079, 0.7876], ["O", 0.9025, 0.6271, 0.8168], ["O", 0.8965, 0.7077, 0.7186], ["O", 0.1286, 0.3305, 0.4926], ["Ti", 0.4094, 0.8139, 0.524], ["Ti", 0.7132, 0.9257, 0.8147], ["Ti", 0.6284, 0.7346, 0.4407], ["O", 0.6168, 0.0374, 0.8209], ["O", 0.4211, 0.9341, 0.3661], ["Y", 0.8789, 0.2488, 0.6656], ["Ti", 0.4746, 0.1278, 0.332], ["O", 0.0915, 0.3387, 0.6121], ["O", 0.9456, 0.22, 0.3965], ["Ti", 0.4484, 0.3735, 0.4021], ["Ti", 0.2213, 0.4171, 0.3084], ["Ti", 0.7605, 0.63, 0.7717], ["O", 0.5819, 0.5437, 0.4234], ["Y", 0.2556, 0.9246, 0.4409], ["O", 0.2064, 0.1969, 0.5676], ["O", 0.5925, 0.3207, 0.5347], ["Ti", 0.0755, 0.1901, 0.7906], ["O", 0.8245, 0.5344, 0.38], ["Ti", 0.8416, 0.4217, 0.8034], ["H", 0.0693, 0.7263, 0.2536], ["H", 0.0241, 0.4167, 0.2556], ["H", 0.192, 0.7322, 0.2152], ["H", 0.7527, 0.3564, 0.2364], ["H", 0.69, 0.8074, 0.9055], ["H", 0.8957, 0.2897, 0.8703], ["H", 0.3353, 0.689, 0.899], ["H", 0.6691, 0.1243, 0.8431]]}, "definitions": "The barrier for holes is the channel's valence edge less the insulator's, and that for electrons is the insulator's conduction edge less the channel's. By our own rule, the glass's valence edge passes over one filled level for every 20 anions, which in oxides usually puts it 0.2 to 0.7 eV under the highest, and with nitrogen can put it further. Its conduction edge passes over up to as many empty levels that are spread over fewer than ten atoms.", "run_times": ["r²SCAN and HSE06 on the channel in our DFT code, 2 runs (3 to 12 atoms): 8 to 30 s each on 16 vCPUs (AMD EPYC, Intel Xeon).", "melt, quench and vibrations of the glass with PET-MAD, 6 runs (116 atoms): 1,840 to 1,941 s each on 4 vCPUs (AMD EPYC).", "r²SCAN relaxation of the glass in our DFT code, 6 runs (116 atoms): 172 to 366 s each on 16 vCPUs (AMD EPYC).", "levels of the glass in our DFT code, once with HSE06 and twice with dielectric-dependent PBE0, 6 runs (116 atoms): 298 to 775 s each on 16 vCPUs (AMD EPYC, Intel Xeon).", "melt and quench of the film with PET-MAD, 16 runs (128 atoms): 1,854 to 2,181 s each on 4 vCPUs (AMD EPYC).", "relaxation of the sheet on the film with PET-MAD and D3, 16 runs (164 atoms): 467 to 1,077 s each on 4 vCPUs (AMD EPYC).", "r²SCAN+rVV10 relaxation of the stack in our DFT code, 16 runs (164 atoms): 61 to 167 s each on 16 vCPUs (AMD EPYC, Intel Xeon)."]}